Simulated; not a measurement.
{"formula": "Ti3Sn", "space_group": "I4/mmm", "property": "electric field gradients and quadrupole couplings", "method": {"name": "r²SCAN", "program": "dft", "known_error": "In our tests on 74 crystals, none a known magnet or with a U, 83 quadrupole couplings lay typically 10% from the measured ones, but small ones can be far off, and in four salts with nearly degenerate d orbitals Fe's Mössbauer splittings were mostly 1.6 to 3 times too large."}, "notes": ["The gradients are for atoms at rest. Vzz is the tensor's principal value of largest size. A coupling is the size of eQVzz/h, for the isotope's tabulated quadrupole moment Q (Stone, IAEA, INDC(NDS)-0833, 2021). A site's number counts its element's sites in the structure's order.", "Spin–orbit coupling is left out, which can move the gradients at and beside Sn. In our tests it moved some heavy elements' by next to nothing, and Bi's in Bi₂Se₃ by over half.", "The gradients are those of the magnetic state, whose order, uneven filling of the orbitals or slight distortion can give a site a gradient or an asymmetry that the structure's symmetry forbids. Where it makes a site's atoms differ, the largest is given. An NQR line leaves out the hyperfine field of that order, which would split it.", "The remaining notes are on the crystal's structure and ground state.", "r²SCAN can give a metal moments that are too large, or that the real one lacks, and can choose the wrong order."], "caution": "Some of these results are doubtful; see the notes after them.", "values": {"sites": {"Ti1": {"Vzz_1e21_V_per_m2": -8.08, "asymmetry": 0.02, "Vzz_axis": "along c", "isotope": "49Ti", "quadrupole_coupling_size_MHz": 48.2, "highest_NQR_line_MHz": 10.3}, "Ti2": {"Vzz_1e21_V_per_m2": 1.51, "asymmetry": 0.08, "Vzz_axis": "at 86° to its shortest bond (to Ti)", "isotope": "49Ti", "quadrupole_coupling_size_MHz": 9.03, "highest_NQR_line_MHz": 1.93}, "Sn": {"Vzz_1e21_V_per_m2": 2.13, "asymmetry": 0.2}}}, "structure": {"cell": {"a": 4.055, "c": 8.842}, "sites": [["Ti", "2a", 0, 0, 0], ["Ti", "4d", 0, 0.5, 0.25], ["Sn", "2b", 0, 0, 0.5]], "relaxed_in": "r²SCAN", "starting_structure": "a calculated one from the Open Quantum Materials Database"}, "ground_state": {"method": "r²SCAN", "program": "dft", "energy_above_hull_meV_per_atom": 27, "magnetic_order": "antiferromagnetic"}, "notes_on_the_results": {"notes": ["At Sn, a coarser mesh of k-points may change the gradient by up to a quarter, or by 0.04 × 10²¹ V/m² where it is small.", "The remaining notes are on the crystal's structure and ground state.", "The crystal lies 27 meV per atom above another structure of this formula, one built by analogy in space group Pm-3n.", "Another structure of this formula, one from the Materials Project in space group Cmcm, lies 13 meV per atom below the crystal.", "In its magnetic order, a distortion strains the crystal by up to 0.5% and shifts atoms by up to 0.01 Å, which is averaged out in the structure that is given."]}, "run_times": {"this_property": ["r²SCAN single point with electric field gradients, 2 runs (8 atoms, spin-polarised): 76 s (1,536 k-points) and 1.9 min (2,880 k-points) on 16 vCPUs (Intel Xeon)."]}}